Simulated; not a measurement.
{"formula": "KLiSnCl6", "space_group": "P-31c", "property": "band gap", "method": {"name": "HSE06, without phonons or spin–orbit coupling, but for the values that name the coupling", "program": "dft"}, "notes": ["HSE06's band edges were sought on its k-mesh, at points where the ground state's bands lie at or near their edges, and where its own levels pointed to a narrower gap. So a place that symmetry doesn't fix is usually taken from those bands, and is only rough.", "The change that spin–orbit coupling makes to the gap is from HSE06 made self-consistent with it.", "Coordinates of k are in the reciprocal axes of the conventional cell."], "values": {"band_gap_eV": 4.51, "gap_type": "indirect", "valence_top_at": "near k = (0.14, 0.14, 0.44)", "conduction_bottom_at": "Γ", "least_direct_gap_eV": 4.54, "least_direct_gap_at": "Γ", "band_gap_with_spin_orbit_eV": 4.5, "gap_type_with_spin_orbit": "direct, or nearly so", "least_direct_gap_with_spin_orbit_eV": 4.5}, "structure": {"cell": {"a": 6.479, "c": 13.436}, "sites": [["K", "2b", 0, 0, 0], ["Li", "2c", "1/3", "2/3", 0.25], ["Sn", "2d", "2/3", "1/3", 0.25], ["Cl", "12i", 0.0112, 0.3732, 0.6448]], "relaxed_in": "r²SCAN+rVV10", "starting_structure": "a calculated one from the Alexandria database"}, "ground_state": {"method": "r²SCAN+rVV10", "program": "dft", "energy_above_hull_meV_per_atom": 29, "band_gap_eV": 3.63, "band_gap_with_spin_orbit_eV": 3.63, "magnetic_order": "none"}, "notes_on_the_results": {"on_the_method": {"known_error": "In our tests on ten ionic halides to which it gave 4 to 6 eV, HSE06 was 1.1 to 2.6 eV narrower than the measured band gap."}}, "run_times": {"this_property": ["HSE06 single point with band energies, 2 runs (18 atoms, 12 k-points): 19 s (bands at 1 k-point) and 29 s (bands at 6 k-points) on 16 vCPUs (Intel Xeon).", "HSE06+SOC single point with band energies (18 atoms, 12 k-points, bands at 1 k-point): 75 s on 32 vCPUs (Intel Xeon).", "Together these used 53 vCPU-minutes."]}}